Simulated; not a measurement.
{"formula": "Sc2Si2O7", "space_group": "Fd-3m", "property": "vacancy", "of": {"defect": "Sc vacancy", "charge": 0}, "method": {"name": "r²SCAN supercell, relaxed in a fixed cell", "program": "dft", "known_error": "In 25 pure metals the vacancy's energy was 0.3 eV from the measured one on average and up to 1.1 eV off, and five vacancies other than O's in compounds with a gap were 0.2 to 1.1 eV too low; no alloy or metallic compound was checked, and of magnetic compounds only two oxides, whose O vacancies were 0.3 and 0.9 eV too high."}, "notes": ["It is in a supercell of 132 atoms that repeats every 11.4 Å.", "In the compound the chemical potential of Sc is at most its element's, and wherever it is lower, the vacancy costs less by as much.", "Only the neutral defect was calculated, though in a crystal with a gap a charged one may cost less.", "The remaining notes are on the crystal's structure and ground state.", "The measured crystal that matches it was made under high pressure, and may be only metastable at normal pressure.", "A real form can lie above another if it is made at high pressure or temperature. DFT can also misrank two forms, as r²SCAN puts rutile above anatase, and hcp Co above bcc.", "The gap in r²SCAN is typically 20 to 30% too narrow, by our tests."], "caution": "Some of these results are doubtful; see the notes after them.", "values": {"formation_energy_with_its_atom_put_in_its_element_eV": 13.18, "the_same_with_no_atom_moved_eV": 14.31, "element_as": "hcp Sc (space group P6_3/mmc, ferromagnetic in r²SCAN, unlike the real metal; the moments lower that metal by about 40 meV per Sc atom)", "change_of_net_moment_muB": 3.0}, "structure": {"origin_choice": 2, "cell": {"a": 9.286}, "sites": [["Sc", "16c", 0, 0, 0], ["Si", "16d", 0.5, 0.5, 0.5], ["O", "8a", 0.125, 0.125, 0.125], ["O", "48f", 0.4261, 0.125, 0.125]], "relaxed_in": "r²SCAN", "starting_structure": "a measured one from the Crystallography Open Database"}, "ground_state": {"method": "r²SCAN", "program": "dft", "energy_above_hull_meV_per_atom": 68, "magnetic_order": "none"}, "notes_on_the_results": {"notes": ["Relaxing moves the nearest atoms: 8 O by between 0.02 Å inwards and 0.13 Å outwards.", "The crystal's gap in r²SCAN is 4.32 eV, and the vacancy leaves 3.0 holes in the valence band or near it. Electrons or holes crowd the band of so small a cell, and an estimate of that, 0.05 eV, has been taken off the energy.", "Many real oxides, nitrides and halides trap a hole on one or two anions beside a cation's vacancy, and a functional without exact exchange tends to spread it. So such a vacancy's empty levels may lie much deeper in the gap, and nothing here shows that it is a shallow acceptor.", "A learned potential (PET-OMat) gave DFT its first guess, and found no other low minimum by pushing the atoms around this vacancy. Four further starting structures for DFT had a new bond between two of the vacancy's anions. Those gave no clearly lower form. Also relaxed: the same site from a starting structure with bonded anions, 0.56 eV higher (its largest move is O's 1.35 Å and its shortest new contact is O–O at 1.36 Å); the same site from a starting structure with bonded anions, 2.46 eV higher (its largest move is O's 1.47 Å and its shortest new contact is O–O at 1.47 Å).", "The remaining notes are on the crystal's structure and ground state.", "The crystal lies 68 meV per atom above another structure of this formula, a measured one (COD 1528085) in space group C2/m."]}, "run_times": {"this_property": ["The learned potential PET-OMat, relaxations of a supercell with a vacancy (131 atoms, 1 defect position): 85 s on 16 vCPUs (AMD EPYC).", "r²SCAN relaxation in a fixed cell, 11 runs (5 k-points): from 25 s (131 atoms, 5 steps) to 4.7 min (131 atoms, spin-polarised, 15 steps) on 16 vCPUs (AMD EPYC), summing to 22 min.", "r²SCAN single point, 18 runs (131 atoms, spin-polarised): from 38 s (5 k-points) to 98 s (18 k-points) on 16 vCPUs (AMD EPYC), summing to 20 min.", "r²SCAN single point, 2 runs (22 atoms): 9 s (30 k-points) and 14 s (108 k-points) on 4 vCPUs (AMD EPYC).", "Together these used 12 vCPU-hours.", "Its runs, timed or not, include those on the perfect crystal, but not any shared ones behind its element's energy."]}}